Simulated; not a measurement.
{"formula": "KMgF3", "space_group": "Pm-3m", "property": "lattice thermal conductivity", "of": {"temperature_K": 600}, "method": {"name": "the phonons' Boltzmann equation with three-phonon, four-phonon and isotope scattering, and wave-like tunnelling between branches, on forces from r²SCAN", "program": "The DFT code, phono3py 4.13 and FourPhonon 1.3, with our own scripts for the force constants", "known_error": "In our test of r²SCAN near 300 K on 7 crystals with such strongly damped phonons, it was typically a factor of 1.4 from the measured value, and mostly too low."}, "notes": ["The conductivity is a mean over directions, for the perfect lattice as it is at 0 K, whether or not that survives to this temperature.", "The force constants were fitted to the forces in 74 randomly displaced supercells, with Born charges found by perturbation theory with r²SCAN.", "The strongest bonds set the cubic forces' share, which says little of a loosely held atom.", "The carriers' medians are weighted by the heat that each mode carries, and that of the free path needn't be the product of the other two. These medians follow whichever modes still carry the heat, so more scattering can raise them.", "Branches are counted from the lowest at each wavevector.", "The phonons' mesh has 2,197 wavevectors, and a listed mode's share of the heat is that of all its equivalent wavevectors together. The modes nearest Γ also stand for the longer waves that the mesh misses, so their shares, and those of the lowest frequencies, depend on the mesh. The four-phonon rates are sampled at random, so the lifetime and share of a mode that is scattered mostly that way can be far off.", "Tunnelling between branches is in the conductivity, and is left out of the shares of the heat and of the medians.", "The grains' walls are taken to scatter every phonon.", "Wavevectors q are in the reciprocal axes of the conventional cell.", "The remaining notes are on the crystal's structure and ground state.", "The gap of a halide in r²SCAN is typically 25 to 35% too narrow, by our tests."], "caution": "Some of these results are doubtful; see the notes after them.", "values": {"conductivity_W_per_m_K": 3.5, "isotopically_pure_conductivity_W_per_m_K": 3.5, "conductivity_in_100_nm_grains_W_per_m_K": 3.2, "frequency_below_which_heat_is_carried_in_100_nm_grains_cm-1": {"50%": 165, "90%": 347}, "percent_of_heat_by_the_lowest_three_branches_in_100_nm_grains": 47, "lattice_thermal_diffusivity_mm2_per_s": 1.1, "isochoric_heat_capacity_MJ_per_m3_K": 3.15, "heat_carriers": {"median_free_path_nm": 2.0, "median_speed_km_per_s": 3.2, "median_lifetime_ps": 0.7, "percent_of_heat_capacity_that_carries_half_the_heat": 6.3}, "frequency_below_which_heat_is_carried_cm-1": {"50%": 147, "90%": 342}, "percent_of_heat_by_frequency_cm-1": {"0 to 50": 12, "50 to 100": 24, "100 to 150": 15, "150 to 200": 11, "200 to 250": 12, "250 to 300": 10, "300 to 350": 8, "350 to 400": 3, "400 to 450": 4, "over 450": 3}, "percent_of_heat_by_branch": {"1": 16, "2": 17, "3": 17, "4": 1, "5": 4, "6": 5, "7 to 15": 40}, "modes_that_carry_the_most_heat": [{"branch": 3, "at": "q = (1/13, 1/13, 0)", "equivalent_wavevectors": 12, "frequency_cm-1": 61, "speed_km_per_s": 6.4, "lifetime_ps": 4.4, "percent_of_heat": 3.5}, {"branch": 3, "at": "q = (1/13, 0, 0)", "equivalent_wavevectors": 6, "frequency_cm-1": 44, "speed_km_per_s": 6.6, "lifetime_ps": 6.0, "percent_of_heat": 3.0}, {"branch": 1, "at": "q = (1/13, 1/13, 0)", "equivalent_wavevectors": 12, "frequency_cm-1": 36, "speed_km_per_s": 3.9, "lifetime_ps": 7.0, "percent_of_heat": 2.0}, {"branch": 3, "at": "q = (2/13, 1/13, 0)", "equivalent_wavevectors": 24, "frequency_cm-1": 93, "speed_km_per_s": 5.6, "lifetime_ps": 2.1, "percent_of_heat": 2.0}, {"branch": 1, "at": "q = (1/13, 0, 0)", "equivalent_wavevectors": 6, "frequency_cm-1": 26, "speed_km_per_s": 3.9, "lifetime_ps": 11, "percent_of_heat": 1.9}, {"branch": 2, "at": "q = (1/13, 0, 0)", "equivalent_wavevectors": 6, "frequency_cm-1": 26, "speed_km_per_s": 3.9, "lifetime_ps": 11, "percent_of_heat": 1.9}, {"branch": 2, "at": "q = (1/13, 1/13, 0)", "equivalent_wavevectors": 12, "frequency_cm-1": 37, "speed_km_per_s": 3.9, "lifetime_ps": 6.3, "percent_of_heat": 1.9}, {"branch": 1, "at": "q = (2/13, 1/13, 0)", "equivalent_wavevectors": 24, "frequency_cm-1": 56, "speed_km_per_s": 3.7, "lifetime_ps": 4.4, "percent_of_heat": 1.8}], "heat_capacity_weighted_anharmonic_linewidth_percent_of_frequency": 6.0, "that_linewidth_without_four_phonon_scattering_percent": 3.2, "cubic_forces_at_classical_thermal_displacements_percent_of_harmonic": 24, "four_phonon_percent_of_heat_carrying_phonons_scattering": 30, "tunnelling_percent_of_conductivity": 16}, "structure": {"cell": {"a": 3.981}, "sites": [["K", "1a", 0, 0, 0], ["Mg", "1b", 0.5, 0.5, 0.5], ["F", "3c", 0, 0.5, 0.5]], "relaxed_in": "r²SCAN", "starting_structure": "a measured one from the Crystallography Open Database"}, "measured": ["The measured thermal conductivity of the lattice is 10 W/(m K), at room temperature, on a single crystal (quoted by Knoop, thesis, 2022).", "Defects scatter too, so a real sample's value tends to lie below a perfect crystal's."], "ground_state": {"method": "r²SCAN", "program": "dft", "energy_above_hull_meV_per_atom": 0, "magnetic_order": "none"}, "notes_on_the_results": {"notes": ["The conductivity would be 58% higher without four-phonon scattering, and unchanged in the relaxation-time approximation.", "Our own correction for the longest sound waves, which phono3py's mesh samples poorly, gives 6% of the conductivity.", "Tunnelling isn't calculated again for the mean values without four-phonon scattering, with one isotope of each element and in grains, but is held at 0.54 W/(m K).", "By the fitted force constants, the lowest optical mode at Γ is 159 cm⁻¹, with 67% of its kinetic energy on K and 27% on F; and the lowest mode of the waves that double the cell, at R, is 99 cm⁻¹, with 100% of its kinetic energy on F.", "At 600 K its phonons are strongly damped. Heat then also shifts their frequencies, which is left out, and can change the value by a third or more.", "A separate calculation of its harmonic spectrum, by frozen waves, found no imaginary mode at its own wavevectors."]}, "run_times": {"this_property": ["Drawing of randomly displaced supercells: 1 s on 4 vCPUs (AMD EPYC).", "r²SCAN single point, 78 runs: from 7 s (20 atoms, 2×2×2 k-mesh) to 23 s (30 atoms, 18 k-points) on 4 vCPUs (AMD EPYC), summing to 16 min.", "r²SCAN DFPT permittivity and Born charges with their ground state (5 atoms, 128 k-points, further k-points of its own for the field's response): 8 s on 4 vCPUs (AMD EPYC).", "phono3py and FourPhonon, phonon Boltzmann transport with three-phonon scattering and randomly sampled four-phonon processes, after a fit of force constants to given forces (5 atoms, 2,197 three-phonon q-points): 69 s on 16 vCPUs (Intel Xeon).", "Together these used 83 vCPU-minutes."]}}